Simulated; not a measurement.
{"film": "amorphous In–Ga oxide (In:Ga = 2:1)", "defect": "one added H", "method": "Plane-wave PAW DFT in VASP 6.6.1, with the potentials In_d, Ga_d_GW, Zn, O and H, at 450 eV, in a periodic amorphous cell of about 72 metal atoms, made self-consistent at the one k-point (¼, ¼, ¼). Each run begins with a rough one in PBEsol, which in a charged cell gives a BRMIX warning, as it starts from neutral atoms. Every run is a single point at a structure that r²SCAN relaxed in our DFT code, in a cell that a learned potential had quenched. A defect's structure is a minimum from a search about one site. It needn't be the lowest there, nor its charge the stable one. The cell has one defect for about 100 O, and a uniform background cancels any charge. Its O are matched to the perfect film's by the least movement, which also names any vacant site, and a distance from the defect is from the nearest of that site and its H. r²SCAN and LAK are meta-GGAs, and HSE06 is a screened hybrid. A quadrupole coupling, as NMR sees it, is C_Q = eQV_zz/h, where V_zz is the largest principal value in size of the electric field gradient at the nucleus, with the atoms at rest and no spin. η is that tensor's asymmetry, from 0 to 1, and near 1 the sign of C_Q means little. Q is 2.85783 for ²H, −25.58 for ¹⁷O, 772 for ¹¹⁵In, 107 for ⁷¹Ga and 122 for ⁶⁷Zn, in mb (Pyykkö, Mol. Phys. 116, 1328, 2018), the last good to 8%. The cores are frozen, so their polarisation is left out. The atoms described are any H, any hydroxyl's O, the nearest metal to any H on metal and, where electrons are trapped, the nearby metal or pair of metals whose spheres gain most s electrons in r²SCAN. Beside an H, those must also match the metals that hold the electrons in our DFT code. If that leaves no O or no metal, the most changed one is added, which is that within 4 Å whose 1s level the defect moves most, up or down. In, Ga and Zn count as bonded to O within 2.65, 2.35 and 2.5 Å, and to H within 2.45, 2.2 and 2.25, and H to O within 1.3.", "film's_making": "The film is modelled by 8 cubic, periodic and stoichiometric cells of 180 atoms, with no surface and no hydrogen of their own. A learned potential cooled each from a melt, at 10 K/ps from 1,900 to 700 K, at no pressure. r²SCAN relaxed the cells to zero pressure, though a cube keeps a shear stress of about 1 GPa, and aged them: it put a vacancy (neutral, and +2) or a proton at each O, or a hydride beside each metal atom, relaxed, undid that and relaxed again, and kept any form that was over 0.04 eV lower with no O–O or metal–metal bond. A wider search can still find lower ones. A sputtered or ALD film isn't made so, and its structure may differ.", "known_errors": "Against PySCF's r²SCAN with all electrons in 11 small molecules, the gradients at In, Ga and Zn were on average 10 to 12% too small with the usual potentials, and 2 to 4% with semicore ones, which free the next s and p shells. With either they were about 4% too small at O, and 3% too large at H. In four cells of amorphous InGaZnO₄, semicore potentials raised In's by 10%, Ga's by 9% and Zn's by 4%. No value here is corrected for that. In five defects' cells with the usual potentials, a cutoff of 600 eV or four k-points moved an element's in r²SCAN by under 1% on average. No larger cell was tried, and no second code has repeated a film.", "lab_check": "Against seven measured couplings of Zn, Ga and O in crystalline oxides and hydroxides, r²SCAN's median miss was 20%, which misses our bar of 15%, LAK's 20% and HSE06's 18%. r²SCAN's were 20 to 26% too small at three Ga, 43% at the one Zn, and up to 17% too large at three O. With semicore potentials, which we tried afterwards, its median miss was 18%. We found none at In or H, or in a film.", "series": "Quadrupole couplings: added H atoms in amorphous In–Ga oxide (In:Ga = 2:1)", "cell": {"name": "cell 3, site 110", "atoms_with_no_defect": "In48 Ga24 O108", "side_Å": 13.19, "film's_density_g/cm³": 6.44}, "charge": "−1", "hydrogen_is": "a hydroxyl", "atoms_within_4_Å_of_the_defect_or_described_below,_by_their_numbers_in_this_cell,_xyz_in_Å": "H 180: 0.00 0.00 0.00; O 83: 0.81 0.49 -0.27; In 30: -0.77 -1.99 0.07; In 4: 0.10 1.64 1.70; O 110: -1.45 1.87 0.10; In 36: 0.42 0.33 -2.32; O 129: 1.94 0.17 1.89; In 9: -2.72 0.19 -0.25; In 31: 2.59 -0.94 0.15; O 178: 1.25 -2.58 -0.39; O 169: -1.72 0.47 -2.47; O 82: -0.37 -1.78 -2.51; O 93: 2.33 -0.78 -2.17; O 125: -0.17 -2.46 2.28; O 127: 0.66 2.55 -2.11; O 177: -0.45 0.38 3.32; Ga 66: -0.61 3.21 -0.86; O 128: -2.96 -0.28 1.78; O 143: 0.87 3.41 0.48; Ga 65: 1.37 -2.58 -2.27; In 23: 1.12 -0.92 3.51; In 27: 2.42 2.83 -0.91; O 123: 3.58 1.60 0.28", "about_this_form": ["This form is a minimum in r²SCAN, but not in HSE06. Relaxing it in HSE06 in our DFT code led to another structure, with a move of 0.5 Å and a formation energy about 0.1 eV lower. All values here, HSE06's included, are at r²SCAN's structure.", "A wider search in r²SCAN has since found a lower form at this site and charge.", "In r²SCAN this form's highest filled level lies over the conduction edge or within 0.3 eV of it, so in a larger cell the band may take its electrons.", "Its H is bonded as at charge +1, and metals nearby trap the two further electrons. Except in Ga-rich films with no In, such forms nearly always lie over their site's form at +1 in HSE06, even with the Fermi level at the conduction edge."], "nuclei": [{"nucleus": "²H of atom 180", "is": "a hydroxyl's H", "neighbours_(and_how_many_O_each_metal_has)": "nearest O at 0.986 and 2.37 Å; its O has In at 2.09 Å (6 O), In at 2.32 Å (6 O), In at 2.39 Å (7 O)", "C_Q_MHz": {"r²SCAN": 0.238, "LAK": 0.234, "HSE06": 0.239}, "η": {"r²SCAN": 0.08, "LAK": 0.09, "HSE06": 0.08}}, {"nucleus": "¹⁷O of atom 83", "is": "a hydroxyl's O", "neighbours_(and_how_many_O_each_metal_has)": "In at 2.09 Å (6 O), In at 2.32 Å (6 O), In at 2.39 Å (7 O); H at 0.986 Å", "from_the_defect_Å": 0.99, "in_the_perfect_film": "In at 2.09 Å (6 O), In at 2.09 Å (5 O), In at 2.22 Å (7 O), In at 2.52 Å (6 O)", "moved_from_there_Å": 0.83, "in_the_perfect_film_in_r²SCAN": {"C_Q_MHz": 3.35, "η": 0.31}, "C_Q_MHz": {"r²SCAN": -6.21, "LAK": -6.51, "HSE06": -5.98}, "η": {"r²SCAN": 0.55, "LAK": 0.48, "HSE06": 0.58}}, {"nucleus": "¹¹⁵In of atom 30", "is": "a metal with a share of the trapped electrons", "neighbours": "O at 2.07, 2.16, 2.33 and 2.63 Å; nearest metal In at 2.94 Å", "from_the_defect_Å": 2.13, "in_the_perfect_film": "O at 2.09, 2.09, 2.19, 2.19 and 2.21 Å; nearest metal Ga at 3.25 Å", "moved_from_there_Å": 0.2, "s_electrons_gained_in_r²SCAN": 0.22, "in_the_perfect_film_in_r²SCAN": {"C_Q_MHz": 208, "η": 0.81}, "C_Q_MHz": {"r²SCAN": 309, "LAK": 318, "HSE06": 325}, "η": {"r²SCAN": 0.85, "LAK": 0.94, "HSE06": 0.9}}], "other_atoms_within_4_Å": {"columns": "the atom (and its neighbours), its distance from the defect in Å, C_Q in MHz in the perfect film in r²SCAN, the same here in r²SCAN, LAK and HSE06, and η here in r²SCAN", "rows": ["In 4 (7 O) 2.36 -150 -149 -147 -159 0.94", "O 110 (In3Ga) 2.37 2.43 2.92 2.84 2.98 0.67", "In 36 (6 O) 2.38 131 155 154 160 0.90", "O 129 (In4) 2.71 2.11 2.59 2.52 2.65 0.49", "In 9 (5 O) 2.74 -161 88 92 94 0.66", "In 31 (6 O) 2.76 136 132 129 138 0.58", "O 178 (In2Ga) 2.90 3.57 3.98 3.73 4.11 0.38", "O 169 (In3Ga) 3.04 1.61 -1.54 -1.52 -1.62 0.75", "O 82 (In2Ga2, was InGa2) 3.10 -4.66 -4.59 -4.48 -4.71 0.55", "O 93 (In3Ga) 3.28 -1.25 -1.87 -1.76 -1.97 0.50", "O 125 (In3Ga) 3.35 1.66 -1.84 -1.81 -1.91 0.81", "O 127 (In3Ga) 3.38 3.09 2.64 2.59 2.67 0.69", "O 177 (In3) 3.38 4.82 4.46 4.09 4.75 0.24", "Ga 66 (5 O) 3.38 -16.6 -17.8 -18.0 -18.4 0.59", "O 128 (In2Ga) 3.47 4.52 4.81 4.49 5.06 0.27", "O 143 (In3Ga) 3.55 1.03 1.48 1.41 1.51 0.33", "Ga 65 (5 O) 3.70 -26.7 -26.7 -26.9 -27.6 0.47", "In 23 (6 O) 3.80 306 350 349 366 0.53", "In 27 (5 O) 3.83 179 166 163 176 0.90", "O 123 (In2Ga) 3.93 4.73 4.32 3.99 4.53 0.43"]}, "run_times": ["r²SCAN ground state, with core levels and field gradients, in VASP, 2 runs (180 to 181 atoms): 1,109 to 1,126 s each on 16 vCPUs (AMD EPYC, Intel Xeon).", "LAK ground state, with core levels and field gradients, in VASP (181 atoms): 1,048 s on 16 vCPUs (AMD EPYC).", "HSE06 ground state, with core levels and field gradients, in VASP (181 atoms): 2,189 s on 16 vCPUs (AMD EPYC)."]}